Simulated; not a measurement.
{"formula": "Y3Pd2Zn", "space_group": "P4/mmm", "property": "Bader charges", "method": {"name": "r²SCAN, with Bader's analysis of the density", "program": "our DFT code", "known_error": "In our tests on over 100 crystals, our DFT code's and VASP's mean charges of an element differed by 0.01 e in the median, and by about 0.3 e at most, in perchlorates, where our DFT code's match a calculation with all the electrons."}, "notes": ["Sites are numbered by element in the order of the structure's list, and are given only where an element's atoms differ by 0.05 e or more.", "A Bader charge is not an oxidation state: in a salt it's usually smaller, and in an alloy it also counts how the atoms share the space.", "Our own script averages the atoms' charges, and gives any maximum of the density on a bond between two like atoms of a non-metal or metalloid to those atoms.", "Electrons between the atoms, as in an electride, count as an atom's unless the density has a maximum there."], "structure": {"cell": {"a": 3.538, "c": 10.43}, "sites": [["Y", "1a", 0, 0, 0], ["Y", "2g", 0, 0, 0.329], ["Pd", "2h", 0.5, 0.5, 0.1659], ["Zn", "1d", 0.5, 0.5, 0.5]], "relaxed_in": "r²SCAN", "starting_structure": "a calculated one from the Alexandria database"}, "values": {"mean_charges_e": {"Y": 1.59, "Pd": -1.72, "Zn": -1.34}, "charges_of_unlike_sites_e": {"Y1": 1.65, "Y2": 1.57}, "mean_basin_volumes_Å3": {"Y": 16.2, "Pd": 28.0, "Zn": 26.1}}, "ground_state": {"method": "r²SCAN", "program": "our DFT code", "energy_above_hull_meV_per_atom": 20, "magnetic_order": "none"}, "run_times": {"this_property": ["Our DFT code, r²SCAN single point with Bader charges (6 atoms, 726 k-points): 15 s on 4 vCPUs (AMD EPYC)."]}}